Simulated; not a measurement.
{"property": "how strain changes a hop's barrier", "host": "bixbyite Sc2O3", "formula": "Sc2O3", "defect": "an interstitial Ga", "symbol": "Ga_i", "method": "Plane-wave PAW DFT, in a supercell of 160 sites with one k-point away from Γ, Gaussian smearing of 0.01 eV and no symmetry, at 0 K and without vibrations, dispersion or spin–orbit coupling. The starts are the lowest form and the highest saddle of the lowest path for long-range travel that a search with elastic bands had found in r²SCAN, without strain and with an older build. r²SCAN relaxed the atoms to 0.005 eV/Å without strain, and to 0.01 at each strain of the series. The saddle, to twice those forces, came from a minimum-mode search that tested its curvature and order once but not its ends, and was mostly followed by relaxations across that mode and our own Newton steps along it. HSE06 and PBEsol each moved the atoms again, without strain. Each method has its own lattice and elastic constants, and its cutoff's middle is 570 eV in r²SCAN, 510 eV in HSE06 and 510 eV in PBEsol. Each relaxed cell was searched for lower electronic states. A strained one starts from the unstrained structure and magnetic order, so another form may come lower under strain. Dipoles come from the stress less the perfect supercell's, averaged over the defect's own symmetry. Charged formation energies have Kumagai and Oba's correction, with r²SCAN's static permittivity and its slope in the strain. Their dipoles take the band edge's own slope, in place of the program's estimated offset. A barrier is a plain difference of energies.", "known_error": "This kind missed its check against measurements. The main methods missed five measured migration volumes, all small, by 93% of their mean size on average. Only one was in a host with a gap, germanium, where r²SCAN has the right sign but over twice the size. No saddle's anisotropy was checked. A migration volume can depend on the supercell's size, mostly in oxides and Ge. In r²SCAN a larger supercell changed 13 of 77 migration volumes by over 10% and 0.5 Å³, with a median of 19% among those. Ten of them were among the 32 in oxides, and two among the five in Ge.", "definitions": "Strain and stress are positive in tension. The conventional cell's a lies along x and its b in the plane of x and y, and tensors are listed as xx, yy, zz, yz, xz and xy. The elastic dipole is minus the formation energy's slope in the strain, with the atoms' chemical potentials fixed. The relaxation volume is that energy's slope in the pressure, where 1 Å³ is 6.24 meV/GPa. It's the crystal's change of volume at a fixed number of sites. An atom's listed neighbours are only its nearest, and may leave out bonds that are over about a tenth longer. A charged defect's values depend on where its electrons go, and have the Fermi level tied to the valence band's top unless they name the conduction band. Where a strain splits either edge, dipoles and slopes take its mean. The barrier is the saddle's energy over the lowest form's, which needn't lie beside it, and leaves out the defect's formation. The migration dipole is the saddle's less the mean over the lowest form's orientations, and a positive migration volume means that pressure raises the barrier. Under biaxial strain the crystal is a film on the named plane with a free face, and under uniaxial stress a bar along the named direction with free sides, both by linear elasticity. Slopes are for the printed orientation under each equivalent plane or direction. The series takes at each sign the one that lowers the energy most, as if the defect could turn, and does so for the form and the saddle separately, so it gives the easiest copy of this hop, which needn't be enough for long-range travel. The barrier's slopes hold only while a strain splits the lowest form's orientations by less than kT.", "notes": ["This charge needn't be the stable one at a given Fermi level.", "The series changes the barrier by more than the margin at which the search met another form. No such rival was strained, so at the larger strains this needn't be the barrier to travel.", "At a biaxial strain of -2% in r²SCAN, the saddle may have changed its form, as an atom moved 0.51 Å and its energy is 52 meV lower than the stresses account for.", "At a biaxial strain of +2% in r²SCAN, the saddle may have changed its form, as an atom moved 0.52 Å and its energy is 72 meV lower than the stresses account for."], "host_crystal": {"space_group": "Ia-3", "a_b_c_Å": {"r²SCAN": [9.834, 9.834, 9.834], "HSE06": [9.825, 9.825, 9.825], "PBEsol": [9.788, 9.788, 9.788]}, "volume_per_atom_Å3": {"r²SCAN": 11.89, "HSE06": 11.85, "PBEsol": 11.72}, "bulk_modulus_GPa": {"r²SCAN": 182, "HSE06": 182, "PBEsol": 179}, "elastic_constants_in_r²SCAN_GPa": {"C11": 288, "C12": 129, "C44": 93}, "band_gap_eV": {"r²SCAN": 4.44, "HSE06": 5.71, "PBEsol": 3.86}, "gap_under_pressure_meV_per_GPa": {"r²SCAN": 8.3, "HSE06": 8.1, "PBEsol": 6.1}}, "lowest_form": {"charge": 3, "net_spin_μB": 0, "structure_in_r²SCAN": {"point_group_within_0.1_Å": "3", "in_words": "One Ga lies between the sites, with 6 O at 1.98 to 2.07 Å and 4 Sc at 2.59 to 2.61 Å. The host's other largest moves are Sc by 0.48 Å.", "nearest_atoms_Å": ["Ga 0.00 0.00 0.00", "O 0.08 -1.98 -0.05", "O -1.98 0.05 -0.08", "O 0.05 0.08 1.98", "O 2.06 -0.20 -0.09", "O -0.20 0.09 -2.06", "O 0.09 2.06 0.20", "Sc -1.50 -1.50 1.50", "Sc 1.38 -1.35 -1.75", "Sc -1.35 1.76 -1.38", "Sc 1.76 1.38 1.35"]}, "Bader_charges_and_volumes_in_r²SCAN": "Ga +1.86 e and 7.1 Å³; the perfect host's O -1.40 e and 14.1 Å³; the perfect host's Sc +2.10 e and 8.6 Å³", "elastic_dipole_eV": {"r²SCAN": [9.9, 9.9, 9.9, -1.0, -1.0, 1.0], "HSE06": [10.0, 10.0, 10.0, -1.1, -1.1, 1.1], "PBEsol": [10.1, 10.1, 10.1, -0.9, -0.9, 0.9]}, "relaxation_volume_Å3": {"r²SCAN": 8.7, "HSE06": 8.8, "PBEsol": 9.0}, "relaxation_volume_with_the_Fermi_level_at_the_conduction_band_Å3": {"r²SCAN": 12.7, "HSE06": 12.7, "PBEsol": 12.0}}, "saddle": {"charge": 3, "net_spin_μB": 0, "structure_in_r²SCAN": {"point_group_within_0.1_Å": "1", "in_words": "One Ga lies between the sites, with 3 O at 1.75 to 1.78 Å. The host's other largest moves are Sc by 0.61 Å, Sc by 0.36 Å and Sc by 0.32 Å.", "nearest_atoms_Å": ["Ga 0.00 0.00 0.00", "O -1.50 0.80 -0.42", "O 0.83 -1.44 -0.59", "O 0.46 0.74 1.55", "Sc -0.73 -0.86 -2.35", "Sc 2.27 -0.70 1.08", "Sc -0.58 2.54 0.66"]}, "Bader_charges_and_volumes_in_r²SCAN": "Ga +1.74 e and 8.8 Å³", "elastic_dipole_eV": {"r²SCAN": [18.4, 19.3, 14.3, 2.9, 5.0, -4.1], "HSE06": [18.5, 19.4, 14.3, 3.2, 5.3, -4.3], "PBEsol": [18.1, 19.1, 13.7, 2.8, 4.6, -4.1]}, "relaxation_volume_Å3": {"r²SCAN": 15.2, "HSE06": 15.3, "PBEsol": 15.2}, "relaxation_volume_with_the_Fermi_level_at_the_conduction_band_Å3": {"r²SCAN": 19.2, "HSE06": 19.2, "PBEsol": 18.1}}, "hop": {"largest_moves_between_its_ends": "Ga by (-1.2, -1.0, 1.2) Å", "barrier_eV": {"r²SCAN": 1.45, "HSE06": 1.49, "PBEsol": 1.44}, "migration_dipole_eV": {"r²SCAN": [8.4, 9.3, 4.3, 2.9, 5.0, -4.1], "HSE06": [8.5, 9.3, 4.2, 3.2, 5.3, -4.3], "PBEsol": [7.9, 8.9, 3.5, 2.8, 4.6, -4.1]}, "migration_volume_Å3": {"r²SCAN": 6.5, "HSE06": 6.4, "PBEsol": 6.1}, "slopes_of_the_barrier": {"meV_per_%_of_biaxial_strain": {"(0 0 1)": {"r²SCAN": -138, "HSE06": -141, "PBEsol": -137}, "(0 1 0)": {"r²SCAN": -44, "HSE06": -45, "PBEsol": -32}, "(1 0 0)": {"r²SCAN": -60, "HSE06": -61, "PBEsol": -51}}, "meV_per_%_of_strain_under_uniaxial_stress": {"[1 1 0]": {"r²SCAN": -1, "HSE06": -1, "PBEsol": -1}, "[1 -1 0]": {"r²SCAN": -104, "HSE06": -106, "PBEsol": -103}, "[1 0 -1]": {"r²SCAN": 45, "HSE06": 48, "PBEsol": 45}, "[1 0 1]": {"r²SCAN": -78, "HSE06": -83, "PBEsol": -69}, "[0 1 -1]": {"r²SCAN": 13, "HSE06": 16, "PBEsol": 15}, "[0 1 1]": {"r²SCAN": -59, "HSE06": -63, "PBEsol": -54}}}, "classical_rates_with_an_assumed_prefactor_of_1e13_per_s": {"at_400_°C": {"log10_of_hops_per_s": {"r²SCAN": 2.1, "HSE06": 1.9, "PBEsol": 2.2}, "factor_at_1_GPa_of_pressure": {"r²SCAN": 0.5, "HSE06": 0.5, "PBEsol": 0.52}, "range_of_the_methods_in_decades": 0.3}}}, "agreement_of_the_methods": "Each of the defect's volumes and slopes has 3 methods. Of the 13 that aren't close to zero, they agree on every sign, and their range is a median 6% of the largest size.", "series_in_r²SCAN": {"hydrostatic_pressure": {"volume_change_%": [-1.5, 0.0, 1.5], "pressure_GPa": [2.83, 0.0, -2.64], "lowest_form": {"mean_distance_from_Ga_to_its_6_nearest_O_Å": [2.019, 2.025, 2.032]}, "saddle": {"mean_distance_from_Ga_to_its_3_nearest_O_Å": [1.762, 1.764, 1.766]}, "barrier_eV": [1.565, 1.454, 1.345]}, "biaxial_strain_on_(0 0 1)_unless_another_is_named": {"strain_%": [-2.0, -1.0, 0.0, 1.0, 2.0], "stress_GPa": [-6.42, -3.11, 0.0, 2.92, 5.64], "volume_change_per_unit_strain": 1.1, "lowest_form": {"mean_distance_from_Ga_to_its_6_nearest_O_Å": [2.019, 2.021, 2.025, 2.031, 2.037]}, "saddle": {"plane": ["(0 1 0)", "(0 1 0)", null, "(0 0 1)", "(0 0 1)"], "mean_distance_from_Ga_to_its_3_nearest_O_Å": [1.829, 1.767, 1.764, 1.772, 1.851]}, "barrier_eV": [1.437, 1.491, 1.454, 1.305, 1.031]}, "uniaxial_stress_along_[1 1 0]_unless_another_is_named": {"strain_%": [-1.0, 0.0, 1.0], "stress_GPa": [-2.34, 0.0, 2.25], "volume_change_per_unit_strain": 0.42, "lowest_form": {"direction": ["[1 -1 0]", null, "[1 1 0]"], "mean_distance_from_Ga_to_its_6_nearest_O_Å": [2.024, 2.025, 2.027]}, "saddle": {"direction": ["[1 0 -1]", null, "[1 -1 0]"], "mean_distance_from_Ga_to_its_3_nearest_O_Å": [1.765, 1.764, 1.769]}, "barrier_eV": [1.418, 1.454, 1.358]}}, "run_times": ["r²SCAN relaxation and search for lower states of the perfect supercell, in the DFT code (160 atoms): 311 s on 8 vCPUs (AMD EPYC).", "r²SCAN relaxation and search for lower states, in the DFT code (161 atoms): 360 s on 8 vCPUs (AMD EPYC 9755).", "r²SCAN relaxations and searches for lower states under strain of the perfect supercell, in the DFT code, 6 runs (160 atoms): 551 to 1,122 s each on 8 vCPUs (AMD EPYC).", "r²SCAN relaxations and searches for lower states under strain, in the DFT code (161 atoms): 3,279 s on 8 vCPUs (Intel Xeon 6975P-C).", "r²SCAN saddle search and search for lower states, in the DFT code (161 atoms): 1,248 s on 8 vCPUs (AMD EPYC 9755).", "r²SCAN saddle searches and searches for lower states under strain, in the DFT code (161 atoms): 5,494 s on 8 vCPUs (AMD EPYC 9755).", "HSE06 relaxation and search for lower states of the perfect supercell, in the DFT code (160 atoms): 33 s on one H200.", "HSE06 relaxation and search for lower states, in the DFT code (161 atoms): 40 s on one H100.", "HSE06 saddle search and search for lower states, in the DFT code (161 atoms): 54 s on one H100.", "PBEsol relaxation and search for lower states of the perfect supercell, in the DFT code (160 atoms): 114 s on 8 vCPUs (AMD EPYC).", "PBEsol relaxation and search for lower states, in the DFT code (161 atoms): 131 s on 8 vCPUs (AMD EPYC 9755).", "PBEsol saddle search and search for lower states, in the DFT code (161 atoms): 192 s on 8 vCPUs (AMD EPYC 9755)."]}